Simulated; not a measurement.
{"formula": "MnI2", "space_group": "P-3m1", "property": "the paramagnet's gap, local moment and mass enhancement, from its frontier d bands alone", "method": {"name": "DMFT on the frontier bands, starting from the crystal as relaxed in r²SCAN+U+rVV10 (U = 1.7 eV on Mn)", "program": "w2dynamics 1.1.5; Quantum ESPRESSO 7.5; our DFT code; TRIQS 4.0.2", "settings": {"bands": "r2scan", "kelvin": 600}, "run_in": "r²SCAN+DMFT on the frontier bands at 600 K", "by_quantity": ["band gap: r²SCAN+DMFT on the frontier bands at 600 K, paramagnetic"], "in_general": "Dynamical mean-field theory, by quantum Monte Carlo without magnetic order, on only the r²SCAN d bands at the Fermi level, which must stand apart. U and J come from the constrained RPA, raised by 15% (PBEsol's by 30%) where only some d orbitals count. Only density–density terms are kept. Correlations between atoms, spin–orbit coupling and other bands, which may narrow a gap, are left out. Quantum ESPRESSO gives the bands, our DFT code U and J, w2dynamics the impurity's solution, and TRIQS the lattice sums. Our own scripts choose the bands, run the loop, fit the self-energy, and derive gaps, masses and γ.", "caveats": ["Whether and by how much the calculated U and J are raised was chosen here to suit measured gaps and heat capacities, perhaps including this crystal's."]}, "caution": "Some of these results are doubtful; see the notes after them.", "structure": {"cell": {"a": 4.144, "c": 6.843}, "sites": [["Mn", "1a", 0, 0, 0], ["I", "2d", "1/3", "2/3", 0.2438]], "relaxed_in": "r²SCAN+U+rVV10 (U = 1.7 eV on Mn)", "starting_structure": "a calculated one from the Materials Project"}, "values": {"paramagnet's_state_by_DMFT_on_the_frontier_bands_(insulator_semimetal_bad_metal_damped_metal_or_Fermi_liquid)": "insulator", "paramagnet's_gap_by_DMFT_on_the_frontier_bands_in_eV": 3.8, "gap_clear_of_the_other_bands_in_DMFT_on_the_frontier_bands": false, "mass_enhancement_by_DMFT_on_the_frontier_bands": null, "electronic_heat_capacity_coefficient_γ_by_DMFT_on_the_frontier_bands_per_formula_unit_in_mJ/(mol_K²)": null, "paramagnet's_lasting_local_moment_along_one_axis_by_DMFT_on_the_frontier_bands_in_μB": 5.0, "instantaneous_local_moment_along_one_axis_by_DMFT_on_the_frontier_bands_in_μB": 4.99}, "notes_on_the_results": {"notes": ["DMFT of the paramagnet at 600 K, by w2dynamics and TRIQS on Mn's d bands alone, which in Quantum ESPRESSO's r²SCAN (with PBEsol's pseudopotentials) without spin are 2.00 eV wide and hold 5 electrons in five orbitals on each Mn. The constrained RPA, by our DFT code, gives U = 3.6 and J = 0.47 eV. Without spin, r²SCAN split the d orbitals of the high-spin salts Li₆MnCl₈, MnPS₃ and CoCl₂ about twice as far as PBEsol did. With five electrons that lowers the cost of moving one, and can give a false low spin.", "The paramagnet is an insulator, with a gap of 3.8 eV, where the bands have none. That counts these bands alone. In r²SCAN the nearest others lie 1.2 eV below the Fermi level and 3.2 eV above it, so some may fall within the gap and narrow it.", "The number of electrons on each Mn fluctuates by ±0.10. Electrons in each orbital (x lies along a, and z at right angles to a and b): t₂g 1.00 × 2; t₂g (dz²) 1.00; eg 1.00 × 2. The bands have 1.67, 1.57 and 0.04.", "Its moment is 4.99 μB at any instant, as a root mean square along one axis, and 4.99 μB of that lasts rather than being screened. The states peak at roughly −3.4, −2.0, +2.1 and +3.4 eV from the middle of the gap."], "on_the_method": {"caveats": ["The paramagnet is an insulator, with a gap of 3.8 eV, where the bands have none. That counts these bands alone."]}}, "run_times": {"this_calculation": ["Quantum ESPRESSO, r²SCAN ground state and orbital-projected bands (3 atoms): 66 s on 16 vCPUs (Intel Xeon)."]}}